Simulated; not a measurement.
{"material": "amorphous SiO₂/largely crystalline HfO₂ with an oxide layer of 50% Ga and 50% Lu", "family": "dipole layers between amorphous silica and largely crystalline hafnia", "design": {"dopant": "Ga", "codopant": "Lu", "share": 50}, "added_cations_1e14_per_cm2": {"Ga": 3.63, "Lu": 3.63}, "method": "Learned potentials made this structure. NEP89 quenched the two films, and PET-MAD relaxed them, and then, with every mass set to 25 u, melted the middle of the stack at 5000 K, held it at 3200 K for 4.5 ps, cooled it to 1400 K in 9 ps and then to 100 K, and relaxed it. r²SCAN at 500 eV (PAW, Γ point, dipole correction) then relaxed it for up to 12 steps, towards 0.12 eV/Å. Atoms tagged 0 stayed where the potentials put them, and those tagged 2 moved as one body. The undoped stacks' and crystalline oxides' values were calculated beforehand in the DFT code, with the same PAW files. A threshold shift is the vacuum step of a blank, which is the same stack with a layer of HfO₂, less this stack's.", "check_against_measurements": "This method missed its check: for six elements, differences between mean shifts were 0.32 V off, where 0.25 was allowed and predicting no change gives 0.44. That supports a large change's direction, and not its size. The other quantities are unchecked. No measured shift was compared for Ga. No measured shift was compared for Lu.", "limits": "There is no silicon channel, gate metal or fixed charge, and the layer was put at the interface by hand. The potentials have no explicit long-range electrostatics. PET-MAD's energies favour large dipoles more than r²SCAN's do, so it probably exaggerates differences between layers. The slab's free faces can set its gap. The melt's height is fixed by an assumed volume for each oxide, which the added thickness mostly repeats.", "note": "This is one small glass. Its step scatters from glass to glass by 0.6 to 1.2 V, depending on the layer, so only the mean of many is a prediction. A state's shares are as the DFT code divides it among the atoms, and another division would give other shares.", "zero_of_the_shifts": "The blank only adds HfO₂ to HfO₂, which should shift nothing, yet its vacuum step lies 0.26 ± 0.05 V from that of the stack with no layer, for an unknown cause. So the zero of these shifts is unsure by about that much, and those from the blank were mostly more negative than the measured ones.", "threshold_shift_of_all_cells_V": {"mean": 0.022, "standard_error": 0.071, "cells": 127, "mean_from_the_stack_with_no_layer": 0.288}, "r2SCAN": {"vacuum_step_hafnia_less_silica_eV": -1.545, "slab_gap_eV": 4.072, "highest_filled_state_shares": {"O": 0.94, "Si": 0.03, "Hf": 0.01, "Ga": 0.0, "Lu": 0.03}, "lowest_empty_state_shares": {"O": 0.56, "Si": 0.01, "Hf": 0.27, "Ga": 0.12, "Lu": 0.04}, "threshold_shift_V": 0.749, "largest_force_left_eV_per_angstrom": 0.15, "dopants": {"Ga": {"effective_coordination_number": 4.14, "oxygen_bond_angstrom": 1.859, "share_of_its_oxygens_on_Si": 0.33, "share_of_its_oxygens_on_Hf": 0.67}, "Lu": {"effective_coordination_number": 4.4, "oxygen_bond_angstrom": 2.172, "share_of_its_oxygens_on_Si": 0.44, "share_of_its_oxygens_on_Hf": 0.56}}, "Si_O_Si_bridges": 43, "oxygens_on_one_Si": 10, "O_O_bonds": 0}, "structure_from_the_learned_potentials": {"cell_angstrom": [10.5, 10.5, 29.0], "elements": "O Si O O Si O O O Si O O O Si Si O O Si O O Si Si Si O O O O O O O Si Si O O Si O Si Si O Si O O O O O O O Si O O Si O Si O Si O Si O O O Si O O O Si O O Si Si O O O O O O Hf O O Hf O Hf O Hf O O Hf O O O O O O Hf O O Hf Hf O O Hf O Hf O O O O O O Hf Hf Hf O Hf O Hf Hf O Hf O O O O Hf O O O Hf Hf O O Hf O O O Hf O O Hf O O O Hf O O O O O O O O Ga O Lu Lu Lu O O Ga Ga O Ga O O O Lu", "tags": "11101001111001111000000001101101110011010000100011111010011010010000101122212222121121212211212111112211211111222112112211221221122212111222122111111111111111111111", "positions_angstrom": [[1.0, 9.569, 11.962], [10.177, 10.482, 11.621], [5.926, 6.132, 9.332], [5.727, 4.44, 7.547], [4.12, 7.54, 12.126], [9.86, 3.636, 6.147], [4.069, 10.345, 7.886], [7.668, 7.562, 10.59], [3.393, 1.789, 14.39], [7.166, 4.148, 10.084], [4.683, 8.769, 13.015], [3.89, 1.062, 5.543], [5.192, 7.603, 6.331], [5.931, 1.58, 11.172], [0.821, 4.949, 10.19], [3.175, 5.825, 9.382], [1.585, 6.173, 9.502], [2.062, 2.992, 5.896], [9.553, 6.292, 6.305], [6.739, 4.906, 8.704], [4.602, 10.347, 6.34], [10.162, 10.208, 6.773], [0.714, 2.523, 8.083], [4.682, 3.587, 5.459], [3.867, 2.398, 7.802], [3.178, 5.657, 15.716], [1.987, 3.053, 11.392], [0.279, 1.008, 5.976], [8.909, 2.364, 9.232], [8.441, 8.59, 9.651], [3.622, 2.554, 6.182], [1.246, 7.5, 10.363], [7.359, 6.825, 16.085], [6.027, 9.649, 13.253], [6.201, 0.14, 6.508], [4.479, 6.776, 9.175], [1.141, 7.961, 11.927], [0.253, 1.192, 10.614], [4.22, 1.172, 8.828], [3.154, 1.091, 10.08], [7.399, 4.626, 5.571], [4.439, 8.884, 5.633], [8.222, 4.952, 8.018], [5.248, 6.187, 5.536], [5.672, 1.298, 9.569], [1.017, 6.368, 8.012], [5.783, 4.693, 5.954], [9.318, 7.638, 8.641], [10.4, 7.367, 12.772], [0.692, 4.025, 11.503], [4.668, 2.585, 11.549], [3.136, 1.945, 11.476], [2.999, 1.187, 12.917], [8.778, 4.847, 6.471], [5.901, 0.264, 12.086], [7.301, 9.563, 7.011], [8.658, 9.953, 6.232], [9.599, 3.601, 11.429], [2.563, 7.41, 12.537], [10.303, 7.266, 7.396], [7.411, 2.142, 11.476], [10.142, 0.188, 8.327], [4.367, 7.405, 7.702], [8.329, 3.098, 10.547], [7.586, 9.566, 8.613], [0.325, 8.695, 6.743], [10.347, 1.604, 9.094], [0.586, 2.57, 6.468], [8.308, 5.524, 13.645], [6.732, 8.081, 6.608], [9.225, 9.588, 10.659], [4.378, 7.758, 10.516], [8.782, 9.503, 21.527], [5.282, 6.78, 21.726], [1.783, 8.254, 23.112], [1.555, 8.097, 17.703], [3.524, 1.859, 23.535], [0.029, 0.418, 22.005], [5.275, 4.251, 21.529], [0.029, 5.667, 22.012], [3.539, 5.348, 19.914], [5.284, 8.254, 23.116], [3.613, 0.198, 19.918], [5.26, 0.129, 17.782], [7.03, 0.416, 22.013], [4.878, 2.509, 14.329], [7.028, 1.856, 23.541], [8.64, 0.077, 17.758], [0.032, 9.55, 23.479], [1.78, 6.78, 21.724], [7.337, 8.732, 13.246], [8.056, 5.115, 15.732], [1.779, 1.53, 21.72], [0.02, 0.166, 19.693], [8.776, 3.003, 23.116], [0.098, 6.817, 18.407], [0.019, 5.206, 19.868], [6.817, 2.908, 19.654], [7.158, 6.638, 18.05], [6.83, 8.223, 19.279], [1.777, 3.002, 23.113], [7.035, 9.55, 23.489], [5.103, 2.643, 17.535], [2.04, 0.461, 17.994], [3.532, 7.11, 23.535], [7.418, 1.897, 16.087], [10.278, 1.176, 15.883], [1.844, 9.372, 19.335], [8.798, 9.35, 19.374], [1.942, 4.212, 19.441], [0.029, 1.855, 23.537], [3.53, 5.667, 22.01], [8.781, 6.781, 21.725], [3.418, 6.962, 17.35], [0.112, 1.287, 17.771], [8.779, 1.533, 21.723], [7.184, 1.523, 18.192], [7.026, 5.517, 19.886], [3.534, 9.552, 23.487], [0.033, 7.108, 23.54], [9.084, 5.477, 17.81], [8.538, 4.176, 19.337], [5.287, 9.501, 21.53], [5.28, 1.529, 21.727], [8.932, 7.9, 17.998], [8.783, 8.254, 23.113], [7.029, 5.666, 22.014], [1.145, 3.062, 17.872], [0.133, 8.15, 19.865], [3.529, 0.416, 22.01], [7.02, 4.298, 23.49], [1.786, 9.501, 21.526], [4.985, 6.232, 12.655], [5.276, 3.004, 23.115], [7.05, 0.197, 19.841], [5.124, 6.037, 18.005], [5.228, 9.373, 19.473], [8.771, 4.253, 21.532], [7.034, 7.106, 23.541], [1.777, 4.251, 21.53], [5.279, 4.233, 19.17], [0.022, 4.298, 23.486], [3.525, 4.301, 23.487], [6.097, 10.322, 14.753], [0.896, 4.715, 12.932], [6.166, 4.532, 15.088], [9.058, 2.46, 18.507], [9.465, 0.499, 12.968], [7.058, 4.398, 17.608], [4.747, 10.016, 15.986], [3.417, 0.694, 15.564], [1.46, 4.316, 16.077], [8.633, 0.468, 14.877], [4.269, 4.748, 14.161], [1.768, 5.569, 17.902], [4.323, 8.331, 16.35], [10.133, 5.803, 13.632], [3.679, 1.38, 18.324], [2.55, 3.146, 14.706], [5.889, 2.869, 15.843], [10.198, 5.294, 15.433], [3.63, 8.218, 19.173], [3.524, 2.929, 19.35], [7.186, 6.852, 12.416]]}, "structure_after_r2SCAN": {"cell_angstrom": [10.5, 10.5, 29.0], "elements": "O Si O O Si O O O Si O O O Si Si O O Si O O Si Si Si O O O O O O O Si Si O O Si O Si Si O Si O O O O O O O Si O O Si O Si O Si O Si O O O Si O O O Si O O Si Si O O O O O O Hf O O Hf O Hf O Hf O O Hf O O O O O O Hf O O Hf Hf O O Hf O Hf O O O O O O Hf Hf Hf O Hf O Hf Hf O Hf O O O O Hf O O O Hf Hf O O Hf O O O Hf O O Hf O O O Hf O O O O O O O O Ga O Lu Lu Lu O O Ga Ga O Ga O O O Lu", "tags": "11101001111001111000000001101101110011010000100011111010011010010000101122212222121121212211212111112211211111222112112211221221122212111222122111111111111111111111", "positions_angstrom": [[1.118, 9.67, 11.846], [10.262, 10.523, 11.538], [5.935, 6.141, 9.333], [5.727, 4.44, 7.547], [4.21, 7.516, 11.994], [9.86, 3.636, 6.147], [4.069, 10.345, 7.886], [7.638, 7.67, 10.638], [3.326, 1.689, 14.191], [7.159, 4.127, 10.068], [5.195, 8.492, 12.856], [3.89, 1.062, 5.543], [5.192, 7.603, 6.331], [5.897, 1.645, 11.126], [0.801, 4.963, 10.181], [3.191, 5.801, 9.398], [1.603, 6.167, 9.492], [2.062, 2.992, 5.896], [9.553, 6.292, 6.305], [6.739, 4.906, 8.704], [4.602, 10.347, 6.34], [10.162, 10.208, 6.773], [0.714, 2.523, 8.083], [4.682, 3.587, 5.459], [3.867, 2.398, 7.802], [3.172, 5.568, 15.286], [2.003, 3.09, 11.395], [0.279, 1.008, 5.976], [8.892, 2.319, 9.278], [8.461, 8.616, 9.644], [3.622, 2.554, 6.182], [1.338, 7.494, 10.372], [7.232, 6.776, 15.597], [6.197, 9.754, 13.125], [6.201, 0.14, 6.508], [4.479, 6.776, 9.175], [1.273, 8.08, 11.887], [0.352, 1.239, 10.571], [4.22, 1.172, 8.828], [3.123, 1.074, 10.021], [7.399, 4.626, 5.571], [4.439, 8.884, 5.633], [8.222, 4.952, 8.018], [5.248, 6.187, 5.536], [5.676, 1.362, 9.531], [1.017, 6.368, 8.012], [5.783, 4.693, 5.954], [9.318, 7.638, 8.641], [10.546, 7.546, 12.775], [0.688, 4.033, 11.487], [4.605, 2.626, 11.487], [3.092, 1.923, 11.393], [2.969, 1.034, 12.742], [8.778, 4.847, 6.471], [5.81, 0.258, 11.937], [7.301, 9.563, 7.011], [8.658, 9.953, 6.232], [9.608, 3.584, 11.44], [2.712, 7.648, 12.55], [10.303, 7.266, 7.396], [7.363, 2.185, 11.52], [10.142, 0.188, 8.327], [4.367, 7.405, 7.702], [8.318, 3.099, 10.57], [7.586, 9.566, 8.613], [0.325, 8.695, 6.743], [10.347, 1.604, 9.094], [0.586, 2.57, 6.468], [8.352, 5.572, 13.32], [6.732, 8.081, 6.608], [9.312, 9.604, 10.603], [4.358, 7.852, 10.412], [8.716, 9.522, 21.054], [5.216, 6.799, 21.253], [1.717, 8.273, 22.639], [1.504, 8.103, 17.211], [3.458, 1.878, 23.063], [-0.037, 0.437, 21.533], [5.209, 4.27, 21.056], [-0.037, 5.686, 21.54], [3.47, 5.376, 19.441], [5.218, 8.272, 22.643], [3.567, 0.206, 19.463], [5.216, 0.089, 17.396], [6.964, 0.435, 21.54], [4.818, 2.36, 14.092], [6.962, 1.875, 23.068], [8.599, 0.087, 17.266], [-0.034, 9.568, 23.006], [1.714, 6.799, 21.251], [7.648, 9.068, 13.244], [8.0, 5.064, 15.353], [1.713, 1.549, 21.247], [-0.068, 0.164, 19.26], [8.71, 3.022, 22.644], [0.004, 6.831, 17.859], [-0.05, 5.245, 19.387], [6.762, 2.935, 19.245], [7.059, 6.654, 17.587], [6.782, 8.234, 18.816], [1.71, 3.021, 22.64], [6.969, 9.569, 23.016], [5.12, 2.58, 17.146], [1.949, 0.469, 17.627], [3.466, 7.129, 23.063], [7.493, 1.964, 15.712], [10.344, 1.224, 15.516], [1.773, 9.345, 18.866], [8.73, 9.351, 18.885], [1.869, 4.254, 18.976], [-0.037, 1.874, 23.064], [3.464, 5.686, 21.538], [8.715, 6.799, 21.252], [3.351, 6.907, 16.893], [0.065, 1.336, 17.392], [8.713, 1.552, 21.251], [7.132, 1.549, 17.792], [6.946, 5.54, 19.421], [3.468, 9.571, 23.014], [-0.033, 7.126, 23.067], [8.917, 5.512, 17.409], [8.466, 4.199, 18.922], [5.221, 9.52, 21.058], [5.214, 1.548, 21.254], [8.853, 7.94, 17.459], [8.717, 8.273, 22.641], [6.963, 5.684, 21.541], [1.068, 3.102, 17.441], [0.049, 8.142, 19.342], [3.463, 0.435, 21.537], [6.954, 4.317, 23.017], [1.72, 9.52, 21.053], [4.932, 6.106, 12.362], [5.21, 3.023, 22.642], [7.016, 0.204, 19.386], [5.059, 6.024, 17.561], [5.155, 9.343, 19.038], [8.705, 4.272, 21.059], [6.968, 7.125, 23.068], [1.711, 4.27, 21.057], [5.211, 4.22, 18.713], [-0.044, 4.317, 23.014], [3.459, 4.32, 23.014], [6.033, 10.41, 14.591], [0.919, 4.781, 12.898], [6.179, 4.44, 14.573], [8.993, 2.476, 18.126], [9.556, 0.611, 12.83], [6.944, 4.369, 17.15], [4.657, 9.961, 15.696], [3.305, 0.647, 15.405], [1.395, 4.319, 15.617], [8.651, 0.36, 14.687], [4.226, 4.578, 13.724], [1.702, 5.586, 17.432], [4.287, 8.25, 15.887], [10.142, 5.955, 13.448], [3.618, 1.365, 17.87], [2.493, 3.049, 14.379], [5.924, 2.845, 15.463], [10.132, 5.452, 15.236], [3.561, 8.214, 18.709], [3.442, 2.952, 18.838], [7.127, 7.08, 12.501]]}, "run_times": ["melt and quench of 2 cells with the learned potential PET-MAD, 64 runs (164 atoms): 2,019 to 6,539 s each on 4 vCPUs (AMD EPYC, Intel Xeon).", "r²SCAN relaxation, 128 runs (164 atoms): 152 to 1,283 s each on 16 vCPUs (AMD EPYC, Intel Xeon).", "HSE06 single point, 3 runs (164 atoms): 629 to 732 s each on 16 vCPUs (AMD EPYC)."]}